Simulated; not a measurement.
{"property": "core-level binding energies and their shifts (XPS)", "molecule": "MoO2Cl2", "molecule_name": "dichlorodioxomolybdenum", "structure_from": "One conformer of a single free molecule, which r²SCAN+rVV10 in our DFT code relaxed from the learned potential OrbMol's. Some such vapours are largely dimers, and some of these compounds may never have been made.", "series": ["Core levels of compounds of Mo, as free molecules, changing the ligands", "Core levels of the compounds MO2Cl2, as free molecules, changing the central atom M"], "definition": "A binding energy is the energy that takes one electron out of that atom's core shell, with the other electrons relaxed and the nuclei held, as in the main line of an X-ray photoelectron spectrum (XPS). It counts from the vacuum level. A shift is this line less the other, so that a positive one is a higher binding energy. Its initial-state part is the change in the depth of the shell's Kohn–Sham level without a hole, and its final-state part is the rest, which is negative where the hole is better screened. Satellites, multiplets and vibrations are left out.", "method": "Plane-wave PAW DFT in VASP 6.6.1, in r²SCAN, HSE06, RPBE and PBEsol, all on that one structure, with a cutoff of 450 eV, real-space projectors, Gaussian smearing of 0.05 eV and a cube 14 Å wide, with the Coulomb kernel cut off. The PAW files are Mo_sv, O and Cl_GW. Each energy is the difference of two self-consistent total energies, with and without the hole (ΔSCF). The hole is spherical and has no spin, and the rest of the core is frozen. The runs have no spin. The electron leaves the molecule. With a hole the bands' fillings are held, with few or no empty bands, so VASP's warnings of too few bands and of their order are expected. The energy is minimised until a step gains under 3 meV, or for at most 40 steps (twice, if those still gain over 30), in PBEsol from the ground state's orbitals, and then in each other functional from the last one's. That aims at the state which grows out of the ground state, though where the hole pulls an empty level down, electrons can drift into it. Charges are Bader's, from critic2, and count the hole's own. They're only a rough guide to a shift, since a hole makes its atom's basin swell, and the border between two atoms of one element moves easily.", "scale": "", "known_errors": "Our lab check was on free molecules. r²SCAN missed 90 measured shifts between two gases or two atoms of one by 0.14 eV on average, or 7% of their mean size (HSE06 by 0.16 eV, RPBE by 0.21 eV and PBEsol by 0.17 eV), and by 0.8 at most, and had the right sign in 86 of the 86 of 0.2 eV or more. That met our own marks. It didn't cover all of this molecule's elements. A transition metal's own line in a compound is less sure: r²SCAN missed 6 measured shifts of Ti, Cr, Fe and Co between gases by 0.45 eV on average, or 18% (HSE06 by 0.30 eV). The scale of Mo is set in a metallic crystal, and carries over to other materials less well. On such scales r²SCAN's binding energies of gases were off from measurements by -0.1 to +0.1 eV for Sn, -1.2 to -0.3 eV for Ti, -1.1 to -0.3 eV for Cr, +0.3 to +0.4 eV for Fe and +0.2 to +0.9 eV for Co (at most 0.3%), and no other element was tested. A distance between such a line and another element's has that error too, and shifts between like compounds should be surer. On the molecules by which we chose the PAW files, r²SCAN's shifts differed on average from those of all-electron PySCF, whose whole core relaxes, by 0.17 eV for Mo (3%; 4 molecules; 0.04 eV in the final-state part alone), 0.03 eV for O (2%; 8 molecules; 0.05 eV in the final-state part alone) and 0.09 eV for Cl (3%; 7 molecules; 0.03 eV in the final-state part alone). A line also depends on its structure: bonds 0.02 Å shorter moved one molecule's Hf 4f by 0.22 eV.", "second_code": "PySCF repeated the shifts on the same structures, also with a spherical hole that has no spin, but always in the line's own shell, and with the whole core relaxed. Its r²SCAN has all electrons, scalar relativity (X2C), and Dyall's triple-zeta basis, with its core functions on the hole's atom. That missed 84 of our check's measured shifts by 0.14 eV on average, or 7%, where VASP's r²SCAN missed them by 0.13.", "lines": [{"line": "Mo 3d5/2", "atom": "Mo1", "which_is": "Mo bonded to 2 O and 2 Cl", "atoms_like_it_with_itself": 1, "bond_lengths_ang": {"O": [1.68, 1.68], "Cl": [2.25, 2.25]}, "doubt": "The functionals differ by over 1 eV, which is far more than usual.", "binding_energy_eV": {"r²SCAN": 239.61, "HSE06": 240.27, "RPBE": 239.15, "PBEsol": 239.14}, "shifts": [{"from": "free Mo(CO)6's Mo bonded to 6 C", "eV": {"r²SCAN": 4.77, "HSE06": 5.43, "RPBE": 4.44, "PBEsol": 4.35}, "initial-state_part_in_r²SCAN_eV": 3.81, "final-state_part_in_r²SCAN_eV": 0.96}], "that_shift_in_PySCF": {"eV": {"r²SCAN": 4.74}}, "in_r²SCAN": {"bader_charge_without_and_with_the_hole_e": [2.43, 2.15]}}, {"line": "O 1s", "atom": "O2", "which_is": "O bonded to Mo", "atoms_like_it_with_itself": 2, "bond_lengths_ang": {"Mo": [1.68]}, "binding_energy_eV": {"r²SCAN": 538.39, "HSE06": 538.44, "RPBE": 538.25, "PBEsol": 538.47}, "shifts": [{"from": "free H2O's O bonded to 2 H", "eV": {"r²SCAN": -1.51, "HSE06": -1.46, "RPBE": -1.65, "PBEsol": -1.43}, "initial-state_part_in_r²SCAN_eV": 1.63, "final-state_part_in_r²SCAN_eV": -3.14}], "that_shift_in_PySCF": {"eV": {"r²SCAN": -1.49}}, "in_r²SCAN": {"bader_charge_without_and_with_the_hole_e": [-0.75, -0.47]}}, {"line": "Cl 2p3/2", "atom": "Cl3", "which_is": "Cl bonded to Mo", "atoms_like_it_with_itself": 2, "bond_lengths_ang": {"Mo": [2.25]}, "binding_energy_eV": {"r²SCAN": 206.54, "HSE06": 206.59, "RPBE": 206.42, "PBEsol": 206.57}, "shifts": [{"from": "free HCl's Cl bonded to H", "eV": {"r²SCAN": -0.85, "HSE06": -0.8, "RPBE": -0.96, "PBEsol": -0.82}, "initial-state_part_in_r²SCAN_eV": 0.66, "final-state_part_in_r²SCAN_eV": -1.51}], "that_shift_in_PySCF": {"eV": {"r²SCAN": -0.83}}, "in_r²SCAN": {"bader_charge_without_and_with_the_hole_e": [-0.47, 0.16]}}], "agreement_of_the_functionals": {"shifts_whose_sign_they_agree_on": 3, "shifts_whose_sign_they_disagree_on": 0, "their_mean_span": "0.49 eV, or 20% of the shifts' mean size"}, "structure": {"about": "In Å. The atoms with lines are numbered.", "atoms": ["Mo1 0.00 0.00 0.00", "O2 -0.60 -0.52 -1.48", "Cl3 -0.27 -1.63 1.53", "O 1.63 0.30 -0.22", "Cl -1.04 1.89 0.62"]}, "run_times": ["a molecule's ground state and core hole in PySCF, in r²SCAN, 3 runs (5 atoms): 66 to 81 s each on 16 vCPUs (AMD EPYC)."]}